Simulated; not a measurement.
{"series": "A metal's adatom takes a ligand from the terrace and desorbs (the metal and its face: W on W(110); the element that it takes: F; the atoms of that element that it already has: 1; the atoms of that element on the cell's terrace: 9)", "what_changes": "its other ligands, which are O atoms", "about": "These values are gathered from the members' own records, and the series may have further members that aren't given here. A pair of members is compared in the methods that have both. The methods disagree on it if two put it in opposite orders, each by more than any stated margin, and it's otherwise too close to tell if one is within that margin. Signs are counted likewise. A percentage is null where the mean size is within the margin. Agreement between methods doesn't show that they're right.", "quantities": [{"quantity": "the barrier to the ligand's uptake, from the lowest earlier minimum, in eV"}, {"quantity": "the reaction energy of the ligand's uptake, to the lowest adsorbed product found, in eV", "methods_and_checks": ["Plane-wave PAW DFT on slabs in the DFT code, with no zero-point terms. A learned potential proposed the structures, r²SCAN+rVV10 converged them, and any other method is a single point on those. This sort of step hasn't been checked against measurements. In a related check of 14 measured bonds of H, O, Cl and I atoms to metals, r²SCAN+rVV10 overbound by a mean 12% (28% in the four with a halogen), where RPBE erred by 5%. RPBE has no dispersion term, so can put a state that dispersion binds, as it does a large adsorbed molecule, far too high. The methods' agreement is therefore also counted without it."]}, {"quantity": "the desorption energy of the lowest adsorbed product found, in eV", "methods_and_checks": ["Plane-wave PAW DFT on slabs in the DFT code, with no zero-point terms. A learned potential proposed the structures, r²SCAN+rVV10 converged them, and any other method is a single point on those. This sort of step hasn't been checked against measurements. In a related check of 14 measured bonds of H, O, Cl and I atoms to metals, r²SCAN+rVV10 overbound by a mean 12% (28% in the four with a halogen), where RPBE erred by 5%. RPBE has no dispersion term, so can put a state that dispersion binds, as it does a large adsorbed molecule, far too high. The methods' agreement is therefore also counted without it."], "agreement": {"margin": 0.03, "all methods but RPBE": {"on_each_pair's_order": {"agree": 1, "disagree": 0}}, "all methods": {"on_each_pair's_order": {"agree": 1, "disagree": 0}}, "rev-vdW-DF2 against r²SCAN+rVV10": {"on_each_pair's_order": {"agree": 1, "disagree": 0}, "mean_difference": -0.905, "mean_absolute_difference_as_percent_of_the_mean_size": 19.2}, "RPBE against r²SCAN+rVV10": {"on_each_pair's_order": {"agree": 1, "disagree": 0}, "mean_difference": -2.34, "mean_absolute_difference_as_percent_of_the_mean_size": 49.6}}}, {"quantity": "the reaction energy, to the product in the gas, in eV", "methods_and_checks": ["Plane-wave PAW DFT on slabs in the DFT code, with no zero-point terms. A learned potential proposed the structures, r²SCAN+rVV10 converged them, and any other method is a single point on those. This sort of step hasn't been checked against measurements. In a related check of 14 measured bonds of H, O, Cl and I atoms to metals, r²SCAN+rVV10 overbound by a mean 12% (28% in the four with a halogen), where RPBE erred by 5%. RPBE has no dispersion term, so can put a state that dispersion binds, as it does a large adsorbed molecule, far too high. The methods' agreement is therefore also counted without it."], "agreement": {"margin": 0.03, "all methods but RPBE": {"on_each_pair's_order": {"agree": 1, "disagree": 0}}, "all methods": {"on_each_pair's_order": {"agree": 1, "disagree": 0}}, "rev-vdW-DF2 against r²SCAN+rVV10": {"on_each_pair's_order": {"agree": 1, "disagree": 0}, "mean_difference": -0.88, "mean_absolute_difference_as_percent_of_the_mean_size": 18.2}, "RPBE against r²SCAN+rVV10": {"on_each_pair's_order": {"agree": 1, "disagree": 0}, "mean_difference": -2.39, "mean_absolute_difference_as_percent_of_the_mean_size": 49.4}}}]}